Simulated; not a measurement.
{"formula": "HgS", "space_group": "P3_221", "property": "relaxed structure and formation energy", "method": {"name": "r²SCAN+rVV10", "program": "dft", "known_error": "On crystals of molecules or chains in our tests, it missed measured formation enthalpies by 0.07 eV per atom and volumes by 3% on average. Its competing phases and elements may have used any of our builds. Put on one zero, their energies agreed within 0.13 meV per atom in nine of ten, but about one magnetic run in fifty ended in another state."}, "notes": ["A learned potential took the relaxation's first steps, and DFT finished it. No distortion of lower symmetry was looked for, except any that an order of spins or orbitals brings, so the crystal may be unstable against one.", "The values with spin–orbit coupling rest on a further run, with no atom moved. All the others leave it out.", "The hull is built from a list of measured and predicted phases of these elements, in the same method. Most of those were relaxed by a learned potential and then loosely by DFT, which in a few left the potential's cell as it was.", "The gap in r²SCAN+rVV10 is typically 20 to 30% too narrow, by our tests."], "values": {"formation_energy_eV_per_atom": -0.242, "energy_above_hull_meV_per_atom": 0, "cohesive_energy_eV_per_atom": 2.15, "band_gap_eV": 1.64, "gap_is_direct": false, "least_direct_gap_eV": 1.69, "density_g_per_cm3": 8.11, "volume_Å3_per_atom": 23.82, "magnetic_order": "none", "formation_energy_with_spin_orbit_eV_per_atom": -0.249, "band_gap_with_spin_orbit_eV": 1.62, "least_direct_gap_with_spin_orbit_eV": 1.69, "dimensions_of_bonding": 1, "is_polar": false, "nearest_neighbours_Å": {"Hg–S": 2.39}, "neighbours": {"Hg": "4 S (2 at 2.39 and 2 at 3.11 Å, the nearest two 174° apart) [HgS₄, with angles of 86, 98, 102 and 174°; 2 more S at 3.28 Å]", "S": "4 Hg (2 at 2.39 and 2 at 3.11 Å, the nearest two 104° apart)"}, "shortest_distances_of_other_pairs_Å": {"Hg–Hg": 3.75}, "lowest_mixture_of_other_formulas": [{"formula": "Hg3S2", "space_group": "Fdd2", "share_of_atoms": 0.833, "formation_energy_eV_per_atom": -0.1, "structure_is_from": "Alexandria"}, {"formula": "S", "share_of_atoms": 0.167}], "energy_above_that_mixture_meV_per_atom": -158}, "measured": ["Measured at an unlisted temperature: a = 4.145 Å and c = 9.496 Å (Bulletin de la Societe Francaise de Mineralogie et de Cristallographie 96, 218, 1973; COD 9012082). The relaxed volume is 1.2% larger. In the measured cell, the relaxed fractional coordinates put every atom within 0.02 Å of its measured place.", "The measured enthalpy of formation is −0.3 eV per atom, at 298 K, taken here to be of the form with space group P3_221 (quoted by Stevanović et al., Physical Review B, 2012). Measured enthalpies take mercury as liquid, and the calculation as solid.", "The measured band gap is about 2.27 eV, an optical gap, at an unstated temperature, taken here to be of the form with space group P3_221 (quoted by Cardona et al., arXiv:0908.2634, 2009).", "The measured bulk modulus is 19.4 GPa, with a pressure derivative of 11.1, by high-pressure x-ray diffraction (Werner et al., Physical Review B, 1983).", "The measured pressure of the first change of structure is about 21 GPa, to the NaCl type, by x-ray diffraction, on a powder (Zhang et al., arXiv:2312.16484, 2023).", "The measured heat capacity is 24.2 J/(K·mol of atoms), at 298 K (quoted by the CRC Handbook of Chemistry and Physics, 2000).", "The measured standard entropy is 41.2 J/(K·mol of atoms), at 298 K (quoted by the CRC Handbook of Chemistry and Physics, 2000).", "The measured linear thermal expansion is 18.8 × 10⁻⁶/K, along c, from 293 to 473 K (quoted by Cardona et al., arXiv:1007.2210, 2010).", "The measured linear thermal expansion is 18.1 × 10⁻⁶/K, in the basal plane, from 293 to 473 K (quoted by Cardona et al., arXiv:1007.2210, 2010).", "The measured highest zone-centre phonon that isn't an LO mode is 342 cm⁻¹, by Raman and infrared spectroscopy (quoted by Cardona et al., arXiv:1007.2210, 2010).", "The measured electronic permittivity is 8.4, along c, by optical measurement below the gap (quoted by Cardona et al., arXiv:1007.2210, 2010).", "The measured electronic permittivity is 6.9, in the basal plane, by optical measurement below the gap (quoted by Cardona et al., arXiv:1007.2210, 2010).", "The measured refractive index is 2.852, for light of 10 μm polarised along c, at room temperature (quoted by Durvasula and Murarka, GACIAC HB-84-01, 1984).", "The measured refractive index is 2.602, for light of 10 μm polarised in the basal plane, at room temperature (quoted by Durvasula and Murarka, GACIAC HB-84-01, 1984).", "A measured enthalpy of formation is usually for about 298 K, and from the elements in their standard states. It includes zero-point motion and the heat that the compound and its elements take up from 0 K, which a calculated formation energy leaves out.", "A measured gap includes the effects of vibrations and of spin–orbit coupling, which usually narrow it, and an optical one is lower again by the exciton's binding. Where the gap is indirect, a value that isn't said to be direct or indirect may be the lowest direct gap.", "Measured: band gap 2.0 eV (α (cinnabar, hexagonal)).", "Measured: band gap 2.1 eV (cinnabar (alpha), direct).", "Measured: band gap 2.0 eV (red form).", "Measured: band gap 2.0 eV (hexagonal, 300 K).", "Measured: band gap 2.1 eV (red form).", "Measured: band gap 2.0 eV.", "Measured on HgS (phase not stated): cohesive energy 398.3 kJ/mol (enthalpy of atomisation at 298 K).", "Measured on HgS (phase not stated): cohesive energy 2.04 eV per atom (298 K).", "Measured: density 8.1 g/cm³ (alpha, 298 K).", "Measured: density 8.19 g/cm³ (cinnabar).", "Measured: density 8.2 g/cm³ (cinnabar, calculated from cell data, X-ray cell).", "Measured: formation enthalpy -58.2 kJ/mol (298 K, red form).", "Measured: formation enthalpy -58.2 kJ/mol (α (cinnabar), 298 K).", "Measured: formation enthalpy -58.2 kJ/mol, or -0.302 eV/atom (298 K, red form).", "Measured: volume 23.55 Å³/atom (diffraction)."], "structure": {"cell": {"a": 4.161, "c": 9.534}, "sites": [["Hg", "3a", 0.2768, 0, "2/3"], ["S", "3b", 0.5076, 0, "1/6"]], "relaxed_in": "r²SCAN+rVV10", "before_relaxation": {"source": "a measured one from the Crystallography Open Database", "space_group": "P3_221", "cell": {"a": 4.145, "c": 9.496}, "sites": [["Hg", "3a", 0.2802, 0, "2/3"], ["S", "3b", 0.5111, 0, "1/6"]]}}, "notes_on_the_results": {"notes": ["Through its 4 S, Hg shares corners with 12 Hg (Hg–S–Hg 96 to 157°).", "The strongest bonds, judged by their lengths, form chains, and the shortest contact between those is Hg–S at 3.11 Å.", "The formation energy is relative to solid Hg and orthorhombic S₈.", "Another structure of this formula, a measured one (COD 9008848) in space group F-43m, lies 42 meV per atom above the crystal.", "The relaxed crystal is itself among the listed phases, one from the Materials Project, and the Materials Project or the COD lists a sample in its space group.", "No moments survive from a start with parallel spins.", "The band gap is indirect, from a point near k = (0.09, 0, 0.37) to Γ. At their nearest, the two edges' k-points lie 0.29 Å⁻¹ apart. The least direct gap lies at Γ. Here k is in the reciprocal axes of the conventional cell."]}, "run_times": {"relaxation_and_ground_state": ["r²SCAN+rVV10 single point, 2 runs (6 atoms): 3 s (50 k-points) and 11 s (81 k-points, spin-polarised) on 4 vCPUs.", "r²SCAN+rVV10 relaxation (6 atoms, 81 k-points, 7 steps): 7 s on 4 vCPUs (AMD EPYC 9R45).", "r²SCAN+rVV10 relaxation (6 atoms, 300 k-points, 4 steps): 8 s on 16 vCPUs (Intel Xeon).", "r²SCAN+rVV10 single point with band energies, 3 runs (6 atoms, 72 k-points): from 4 s (bands at 20 k-points) to 17 s (bands at 69 k-points) on 4 vCPUs, summing to 25 s.", "r²SCAN+rVV10+SOC single point with band energies (6 atoms, 50 k-points, bands at 10 k-points): 6 s on 4 vCPUs (AMD EPYC).", "Together these used 5.6 vCPU-minutes."]}}